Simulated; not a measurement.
{"formula": "InAlTe3", "space_group": "Cc", "property": "point defect", "of": {"defect": "Al on In's site"}, "method": {"name": "r²SCAN+rVV10 supercell at one k-point, searched from several starting structures in PBEsol, corrected for its size, and set against HSE06's band edges", "program": "VASP 6.6.1, with our DFT code for the band edges and the permittivity, and pydefect 0.10.1 for the correction"}, "notes": ["Charges from +2 to −4 were calculated, in a supercell of 50 atoms whose images lie 11.8 Å apart. There, at one mean-value k-point, away from Γ, VASP relaxed 26 defect structures with PBEsol, and then, with r²SCAN+rVV10, the best at each charge that the defect held. A relaxation stops, often at its first step in the second functional, once it is predicted to gain under 4 meV more in the first or 8 meV in the second, and that gain is counted. One that runs out of steps may have up to 50 meV left. The size correction (after Kumagai and Oba) uses a static permittivity of 10.4 to 13.3 by axis.", "An electron that might trap itself beside it wasn't sought. Only the nearest neighbours are listed, so longer bonds may be left out.", "The remaining notes are on the crystal's structure and ground state.", "The gap in r²SCAN+rVV10 is typically 20 to 30% too narrow, by our tests.", "With spin–orbit coupling a gap in r²SCAN+rVV10 is usually too narrow, so it needn't be nearer the real one than the gap without."], "caution": "Some of these results are doubtful; see the notes after them.", "values": {"stable_charges": null, "transition_levels": null, "formation_energy_with_fermi_level_at_valence_band_top_eV": null, "formation_energy_with_fermi_level_in_mid_gap_eV": null}, "structure": {"cell": {"a": 7.405, "b": 13.027, "c": 7.349, "beta": 106.73}, "sites": [["In", "4a", 0, 0.2481, 0], ["Al", "4a", 0.0296, 0.4167, 0.5079], ["Te", "4a", 0.3629, 0.0712, 0.6335], ["Te", "4a", 0.3873, 0.4259, 0.6466], ["Te", "4a", 0.4001, 0.2603, 0.0996]], "relaxed_in": "r²SCAN+rVV10", "starting_structure": "a calculated one, made by putting other elements into a structure from the Materials Project or the Crystallography Open Database and relaxing it with the learned potential PET-OMat"}, "ground_state": {"method": "r²SCAN+rVV10", "program": "our DFT code", "energy_above_hull_meV_per_atom": 0, "magnetic_order": "none"}, "notes_on_the_results": {"notes": ["The band edges are HSE06's, by our DFT code, 1.6 eV apart. Aligned by the mean electrostatic potential, HSE06's valence-band top lies 0.24 eV below r²SCAN+rVV10's, and its conduction-band bottom 0.17 eV above r²SCAN+rVV10's, whose gap is 1.20 eV with the supercell's settings. These values leave out spin–orbit coupling, which narrows the ground state's gap by 0.14 eV. Unless it is said below, a deep level stays put while those edges move, so its depth changes by that edge's shift.", "The defect's levels aren't settled, since at a charge of −4 the whole cell rearranged. Started from the same rearrangement, the perfect supercell gains nothing that matters in PBEsol, so the rearrangement is the defect's own, and reaches too far for this cell.", "The study goes on without counting those runs of the defect, so none of the numbers below is settled. The states that are counted give no level in the gap.", "At a charge of 0, it has 4 Te at 2.57 to 2.67 Å, where In had 4 Te at 2.74 to 2.85 Å.", "Formation energy, not settled: 0.03 eV with the Fermi level in mid-gap (0.03 eV at the valence-band top and 0.03 eV at the conduction-band bottom), under the conditions of growth that favour the defect most, with chemical potentials, counted from the elements at 0 K, of −1.31 eV for Al and −1.06 eV for In, in equilibrium with solid Al₂Te₃ from the Materials Project. Under the conditions that favour it least, it costs 0.01 eV more.", "At a charge of −2 and −4 at least one starting structure didn't settle, or rearranged the whole cell, and is left out.", "These further numbers aren't settled. Another state at a charge of −4 isn't counted, since the whole cell rearranged. If it is counted, then by r²SCAN+rVV10's own states, at 0, −1, −2, −3 and −4, the uncounted state at a charge of −4 misses being stable by 0.73 eV."], "on_the_method": {"known_error": "This sort of defect wasn't checked systematically, but donors' levels deeper than 0.1 eV were 0.4 eV from measured ones on average, and anion vacancies' 0.6 eV; formation energies were 0.5 eV off for Schottky and Frenkel pairs, nearly all in halides, and a like calculation of neutral oxygen vacancies was 0.8 eV off."}}, "run_times": {"this_property": ["Our DFT code, r²SCAN single point, 2 runs (10 atoms): 8 s (3×3×3 k-mesh) and 29 s (5×5×5 k-mesh) on 4 vCPUs (Intel Xeon 6975P-C).", "Our DFT code, r²SCAN single point with band energies, 2 runs (10 atoms, 3×3×3 k-mesh): 10 s (bands at 26 k-points) and 93 s (bands at 79 k-points) on 4 vCPUs (AMD EPYC).", "Our DFT code, r²SCAN single point with band energies (10 atoms, 3×3×3 k-mesh, bands at 17 k-points): 6 s on 16 vCPUs (Intel Xeon).", "Our DFT code, HSE06 single point with band energies (10 atoms, 45 k-points, bands at 4 k-points): 2.6 min on 16 vCPUs (AMD EPYC).", "Our DFT code, r²SCAN single point with band energies (10 atoms, 4×4×4 k-mesh, bands at 4 k-points): 19 s on 4 vCPUs (AMD EPYC).", "Our DFT code, r²SCAN DFPT Γ-point phonons, permittivity and Born charges with their ground state (10 atoms, 45 k-points, 5×5×5 k-mesh for the density and further k-points of its own for the field's response): 2.6 min on 16 vCPUs (AMD EPYC).", "pydefect, finite-size charge corrections, 28 runs: 2 to 3 s each on 4 vCPUs (AMD EPYC), summing to 82 s.", "Its runs, timed or not, include those on the perfect crystal, and any on an element, but not those behind its hull of competing phases."]}}